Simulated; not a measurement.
{"property": "binding energies and charge levels of a defect pair", "host": "monoclinic HfO₂", "formula": "HfO2", "space_group": "P2_1/c", "defect": "Ba on a site of Hf next to Sr on a site of Hf", "symbol": "Ba_Hf–Sr_Hf", "method": "The defects' values and the gaps are calculated by DFT, and not measured. The main ones are the hybrid HSE06's, with PBE0's and r²SCAN's beside them where those were obtained. The program is the DFT code, a plane-wave PAW code, at 420 eV, with one mean-value k-point in each supercell. In every functional the cell is held at r²SCAN's lattice, and the host's sites and the distances between them are r²SCAN's. At each charge r²SCAN relaxed many starts in the small cell (sites, bonds made or broken, spins and random moves), and the best of those in the main cell. HSE06 then relaxed the best few at the charges that might be stable, with further starts where a carrier might settle on one atom. PBE0, whose gap is wider, relaxed HSE06's lowest states again. Charged cells have Kumagai and Oba's correction (Phys. Rev. B 89, 195205), by our own code, with the static permittivity. Band edges are the perfect crystal's in the same functional, a hybrid's from a coarse mesh plus r²SCAN's change to a fine one, and they aren't shifted to the measured gap. As a check of the size, r²SCAN's lowest structures were relaxed again in the large cell. There is no spin–orbit coupling, dispersion term or vibrational energy. Each run's spin is collinear and fixed. Open shells with no net spin were tried only on dangling bonds in a covalent crystal, or where some moments had turned over by themselves. Holes on separate anions were mostly tried only with parallel spins, so their net spin is undecided.", "known_error": "Against 60 measured levels of pairs, most of them in Si and none a deep one in an oxide, this method's HSE06 missed by 0.09 eV on average and by at most 0.42, so close levels or spins may be in the wrong order, and 14 of the 60 came out metastable or at or beyond a band's edge. Against 18 measured binding energies HSE06 missed by 0.21 eV on average and by at most 0.74, nearly always binding too strongly. Other functionals' values weren't checked against measurements. Levels in wide-gap oxides and nitrides are probably less sure, since they move with the share of exact exchange. The large cell moved about 95% of r²SCAN's levels and bindings by 0.09 eV or less, though it tends to move a layered host's further. Searching 61 defects again, with three times the random moves, found a lower state in HSE06 for 5 of them, by 0.2 to 0.5 eV, and at 7 of 183 stable charges.", "definitions": "The two parts are nearest neighbours of their kinds of site, and an interstitial lies beside its partner or on an atom beside it. A binding energy is the separate parts' energy less the pair's, so it's positive where they attract. At a fixed charge the parts share it in the cheapest way that their counted states allow, which may leave a hole (h⁺) or an electron (e⁻) to the crystal. At a given Fermi level each has its own stable charge, and electrons come and go at that level. A neutral defect is the lowest of its neutral state and its charged ones with their carriers given to the crystal, at the band's edge or self-trapped. Each charge has the lowest sites, shape and spin that were found for it, so a level may join states on unlike sites. Levels are thermodynamic. Stable charges, structures and unlabelled values are HSE06's. A level at or just beyond an edge is of a localised state, and may lie inside the real gap, above all where HSE06's is too narrow. Another functional's values are for the same charges, from its own valence band, and may lie outside its own gap. They're left out where no such state was obtained in it, or its lowest isn't counted. A state isn't counted if a carrier has over 30% of its weight spread on the far half of the atoms, so shallow, hydrogen-like levels are missing, and such a donor or acceptor shows as charged across the gap. Nor is one in which the host breaks down at an extreme charge, by joining its anions with more holes than the parts bring or by further atoms leaving their sites, though most that have a milder charge's shape do count, as do most pairs with v_O at +2. Such states weren't searched in full. A state's energy is its cell's less the perfect cell's, with its electrons exchanged at the valence band's top and no reservoir for its atoms. Its nearest atoms are in Å from its middle. An atom's moment is the spin in its share of the cell, which can be a neighbour's dangling bond's. A small v is a vacancy.", "notes_with_values_in_HSE06_unless_they_name_another_method": ["Some of these results are doubtful; see the notes after them."], "band_gap_eV": {"HSE06": 5.69, "PBE0": 6.45, "r2SCAN": 4.59}, "binding_energies": {"at_fixed_charge": [{"reaction": "Ba_Hf(0) + Sr_Hf(0) → Ba_Hf–Sr_Hf(0)", "binding_eV": {"HSE06": 1.79, "PBE0": 1.8, "r2SCAN": 1.71, "r2SCAN_in_the_large_cell": 1.76}}, {"reaction": "Ba_Hf(0) + Sr_Hf(-2) → Ba_Hf–Sr_Hf(-2)", "binding_eV": {"HSE06": 0.85, "PBE0": 0.85, "r2SCAN": 0.83, "r2SCAN_in_the_large_cell": 0.81}}, {"reaction": "Ba_Hf(-2) + Sr_Hf(-2) → Ba_Hf–Sr_Hf(-4)", "binding_eV": {"HSE06": -0.43, "PBE0": -0.41, "r2SCAN": -0.29, "r2SCAN_in_the_large_cell": -0.25}}], "by_fermi_level_in_HSE06": [{"fermi_level": "the host's own trapped hole's", "reaction": "Ba_Hf(+1) + Sr_Hf(+2) + 3 e⁻ → Ba_Hf–Sr_Hf(0)", "binding_eV": {"HSE06": 0.41}}, {"fermi_level": "mid-gap", "reaction": "Ba_Hf(-2) + Sr_Hf(-2) → Ba_Hf–Sr_Hf(-4)", "binding_eV": {"HSE06": -0.43}}, {"fermi_level": "the conduction band's bottom", "reaction": "Ba_Hf(-2) + Sr_Hf(-2) → Ba_Hf–Sr_Hf(-4)", "binding_eV": {"HSE06": -0.43}}], "between_neutral_defects_in_HSE06": {"binding_eV": {"HSE06": 1.79}, "with_their_carriers_in_the_crystal": []}}, "stable_charges_in_HSE06": [0, -2, -4], "charge_transition_levels": [{"transition": "(0/-2)", "above_valence_band_eV": {"HSE06": 1.68, "PBE0": 2.06, "r2SCAN": 0.85, "r2SCAN_in_the_large_cell": 0.89}, "below_conduction_band_in_HSE06_eV": 4.01}, {"transition": "(-2/-4)", "above_valence_band_eV": {"HSE06": 2.21, "PBE0": 2.58, "r2SCAN": 1.35, "r2SCAN_in_the_large_cell": 1.34}, "below_conduction_band_in_HSE06_eV": 3.48}], "levels_of_metastable_charges_between": [{"transition": "(0/-1)", "above_valence_band_eV": {"HSE06": 2.01, "r2SCAN": 1.03}, "below_conduction_band_in_HSE06_eV": 3.68}, {"transition": "(-1/-2)", "above_valence_band_eV": {"HSE06": 1.35, "r2SCAN": 0.67}, "below_conduction_band_in_HSE06_eV": 4.34}, {"transition": "(-2/-3)", "above_valence_band_eV": {"HSE06": 2.27, "r2SCAN": 1.33}, "below_conduction_band_in_HSE06_eV": 3.42}, {"transition": "(-3/-4)", "above_valence_band_eV": {"HSE06": 2.15, "r2SCAN": 1.37}, "below_conduction_band_in_HSE06_eV": 3.54}], "parts_alone": {"Ba_Hf": {"stable_charges_in_HSE06": [1, 0, -2], "charge_transition_levels": [{"transition": "(+1/0)", "above_valence_band_eV": {"HSE06": 0.71, "r2SCAN": 0.14}, "below_conduction_band_in_HSE06_eV": 4.97}, {"transition": "(0/-2)", "above_valence_band_eV": {"HSE06": 1.57, "PBE0": 1.95, "r2SCAN": 0.79, "r2SCAN_in_the_large_cell": 0.81}, "below_conduction_band_in_HSE06_eV": 4.12}], "levels_of_metastable_charges_between": [{"transition": "(0/-1)", "above_valence_band_eV": {"HSE06": 1.62, "PBE0": 2.01, "r2SCAN": 0.71, "r2SCAN_in_the_large_cell": 0.7}, "below_conduction_band_in_HSE06_eV": 4.06}, {"transition": "(-1/-2)", "above_valence_band_eV": {"HSE06": 1.51, "PBE0": 1.89, "r2SCAN": 0.88, "r2SCAN_in_the_large_cell": 0.92}, "below_conduction_band_in_HSE06_eV": 4.18}]}, "Sr_Hf": {"stable_charges_in_HSE06": [2, 1, 0, -2], "charge_transition_levels": [{"transition": "(+2/+1)", "above_valence_band_eV": {"HSE06": 0.38, "PBE0": 0.76, "r2SCAN": -0.19, "r2SCAN_in_the_large_cell": -0.18}, "below_conduction_band_in_HSE06_eV": 5.3}, {"transition": "(+1/0)", "above_valence_band_eV": {"HSE06": 0.59, "PBE0": 0.97, "r2SCAN": -0.08, "r2SCAN_in_the_large_cell": -0.08}, "below_conduction_band_in_HSE06_eV": 5.1}, {"transition": "(0/-2)", "above_valence_band_eV": {"HSE06": 1.21, "PBE0": 1.59, "r2SCAN": 0.41, "r2SCAN_in_the_large_cell": 0.42}, "below_conduction_band_in_HSE06_eV": 4.48}], "levels_of_metastable_charges_between": [{"transition": "(0/-1)", "above_valence_band_eV": {"HSE06": 1.33, "PBE0": 1.72, "r2SCAN": 0.38, "r2SCAN_in_the_large_cell": 0.38}, "below_conduction_band_in_HSE06_eV": 4.36}, {"transition": "(-1/-2)", "above_valence_band_eV": {"HSE06": 1.08, "PBE0": 1.47, "r2SCAN": 0.44, "r2SCAN_in_the_large_cell": 0.46}, "below_conduction_band_in_HSE06_eV": 4.6}]}}, "states": [{"method": "HSE06", "charge": 0, "stable_for_fermi_levels_eV": [0.0, 1.68], "net_spin_μB": 0, "structure": "One O lies between the sites, with 1 O at 1.44 Å, 2 Hf at 2.04 to 2.68 Å, 1 Sr at 2.37 Å and 1 Ba at 2.70 Å. One Ba lies 0.59 Å from a 7-fold site of Hf, with 9 O at 2.33 to 3.36 Å. One Sr lies 0.58 Å from a 7-fold site of Hf, with 8 O at 2.20 to 2.81 Å. One O lies between the sites, with 1 O at 1.45 Å, 2 Hf at 2.08 to 2.86 Å and 1 Sr at 2.50 Å. A 3-fold site of O is empty, 3.18 Å from the O, 2.20 Å from the Ba and 1.71 Å from the Sr. A 3-fold site of O is empty, 1.25 Å from the O, 1.49 Å from the Ba and 2.49 Å from the Sr. The two empty sites are 2.57 Å apart.", "energy_eV": {"HSE06": 21957.844}, "of_which_Kumagai_Oba_correction_eV": 0, "nearest_atoms": ["O 1.37 -1.30 -0.55", "Ba -1.07 -0.34 -1.23", "Sr 0.62 -0.08 1.34", "O -0.32 2.13 0.63", "O 2.66 -1.41 0.07", "O -0.27 3.19 1.62", "Hf 1.44 -2.86 -1.86", "Hf -2.22 2.25 1.47", "O 1.79 1.27 2.62", "O -0.35 -2.08 1.72", "O -0.28 1.72 -1.97", "O -2.33 -1.60 -2.75", "O -3.05 1.12 -0.05", "O -1.10 1.31 3.05", "O 2.08 -1.51 2.74", "O -2.76 -1.72 0.08", "O 0.49 -1.77 -3.35", "O 2.16 1.29 -0.25", "O 2.95 -1.51 -2.67", "Hf 3.56 0.09 -1.22", "O 0.26 4.26 -0.94", "O -2.69 1.11 -2.89", "O -0.42 -3.58 -1.85", "O 2.04 -4.01 -0.21", "O -2.64 3.69 0.01", "Hf 1.37 2.68 -1.61"], "next_state_found": {"method": "HSE06", "higher_by_eV": {"HSE06": 0.06}, "net_spin_μB": 0, "structure": "One O lies between the sites, with 1 O at 1.44 Å, 2 Hf at 2.17 to 2.25 Å and 1 Ba at 2.53 Å. One Ba lies 0.36 Å from a 7-fold site of Hf, with 7 O at 2.35 to 2.92 Å. One Sr lies on a 7-fold site of Hf, with 6 O at 2.22 to 2.57 Å. One O lies between the sites, with 1 O at 1.44 Å, 1 Hf at 2.08 Å, 1 Sr at 2.57 Å and 1 Ba at 2.92 Å. A 3-fold site of O is empty, 3.95 Å from the O, 2.03 Å from the Ba and 1.93 Å from the Sr. A 3-fold site of O is empty, 1.70 Å from the O, 1.71 Å from the Ba and 2.30 Å from the Sr. The two empty sites are 2.57 Å apart."}}, {"method": "HSE06", "charge": -1, "stable_for_fermi_levels_eV": null, "net_spin_μB": 1, "structure": "One O lies between the sites, with 2 Hf at 2.03 to 2.48 Å, 4 O at 2.08 to 2.63 Å, 1 Sr at 2.39 Å and 1 Ba at 2.48 Å. One Ba lies 0.35 Å from a 7-fold site of Hf, with 7 O at 2.35 to 3.02 Å. One Sr lies on a 7-fold site of Hf, with 7 O at 2.24 to 2.60 Å. One O lies between the sites, with 1 O at 1.44 Å, 1 Hf at 2.07 Å, 1 Sr at 2.57 Å and 1 Ba at 3.02 Å. A 3-fold site of O is empty, 3.07 Å from the O, 2.12 Å from the Ba and 1.91 Å from the Sr. A 3-fold site of O is empty, 1.03 Å from the O, 1.71 Å from the Ba and 2.31 Å from the Sr. The two empty sites are 2.57 Å apart. Its largest moments, in μB, are 0.64 on O and 0.32 on O.", "energy_eV": {"HSE06": 21959.851}, "of_which_Kumagai_Oba_correction_eV": 0.182}, {"method": "HSE06", "charge": -2, "stable_for_fermi_levels_eV": [1.68, 2.21], "net_spin_μB": 0, "structure": "One O lies between the sites, with 1 O at 1.45 Å, 1 Hf at 2.09 Å, 1 Ba at 2.64 Å and 1 Sr at 2.87 Å. One Ba lies 0.40 Å from a 7-fold site of Hf, with 8 O at 2.33 to 3.32 Å. One Sr lies on a 7-fold site of Hf, with 7 O at 2.27 to 2.87 Å. A 3-fold site of O is empty, 1.34 Å from the O, 1.69 Å from the Ba and 2.22 Å from the Sr.", "energy_eV": {"HSE06": 21961.198}, "of_which_Kumagai_Oba_correction_eV": 0.522, "nearest_atoms": ["O 0.45 0.94 0.97", "Ba -0.51 -1.49 0.63", "Sr -0.33 0.68 -1.77", "O 0.83 2.34 1.05", "Hf 2.47 0.96 0.42", "O -1.15 2.14 -3.31", "O 1.73 1.57 -1.36", "O 0.82 -1.21 -2.40", "O 1.19 -2.92 1.35", "O -1.64 2.23 -0.49", "O -1.55 -3.26 -0.71", "O -2.27 -0.54 -0.85", "O -1.56 -0.61 -3.51", "O 0.02 -1.00 3.05", "O -2.47 -0.40 1.98", "O -1.96 -3.27 2.09", "O -1.86 2.06 2.10", "O 0.49 1.65 3.77", "O 2.80 -0.56 1.86"], "next_state_found": {"method": "HSE06", "higher_by_eV": {"HSE06": 0.18}, "net_spin_μB": 0, "structure": "One O lies between the sites, with 1 O at 1.45 Å, 2 Hf at 2.07 to 2.52 Å, 1 Sr at 2.27 Å and 1 Ba at 2.61 Å. One Ba lies 0.61 Å from a 7-fold site of Hf, with 9 O at 2.36 to 3.14 Å. One Sr lies 0.42 Å from a 7-fold site of Hf, with 7 O at 2.23 to 2.74 Å. A 3-fold site of O is empty, 1.19 Å from the O, 1.50 Å from the Ba and 2.39 Å from the Sr."}}, {"method": "HSE06", "charge": -3, "stable_for_fermi_levels_eV": null, "net_spin_μB": 1, "structure": "One Ba lies 0.45 Å from a 7-fold site of Hf, with 9 O at 2.38 to 3.28 Å. One Sr lies on a 7-fold site of Hf, with 7 O at 2.26 to 2.61 Å. One O lies between the sites, with 2 O at 2.06 to 2.36 Å, 2 Hf at 2.07 to 2.44 Å, 1 Sr at 2.28 Å and 1 Ba at 2.43 Å. A 3-fold site of O is empty, 1.67 Å from the Ba, 2.21 Å from the Sr and 1.02 Å from the O. Its largest moments, in μB, are 0.61 on O and 0.34 on O.", "energy_eV": {"HSE06": 21963.465}, "of_which_Kumagai_Oba_correction_eV": 1.045}, {"method": "HSE06", "charge": -4, "stable_for_fermi_levels_eV": [2.21, 5.69], "net_spin_μB": 0, "structure": "One Ba lies 0.34 Å from a 7-fold site of Hf, with 7 O at 2.38 to 2.75 Å. One Sr lies on a 7-fold site of Hf, with 7 O at 2.30 to 2.58 Å. One O lies between the sites, with 3 Hf at 1.96 to 2.81 Å, 2 O at 2.42 to 2.50 Å, 1 Ba at 2.44 Å and 1 Sr at 2.51 Å. A 3-fold site of O is empty, 1.72 Å from the Ba, 2.19 Å from the Sr and 1.12 Å from the O.", "energy_eV": {"HSE06": 21965.612}, "of_which_Kumagai_Oba_correction_eV": 1.774, "nearest_atoms": ["Ba -1.51 0.37 -0.55", "Sr 0.68 0.25 1.65", "O 0.87 -0.13 -0.83", "Hf 1.28 -2.03 -1.05", "O -0.47 -1.64 2.29", "O 1.46 1.77 3.21", "O -1.50 1.02 1.90", "O -0.60 2.46 -1.24", "O -2.58 -1.06 -2.16", "O 2.55 -1.16 0.58", "Hf 3.19 0.54 -0.55", "O 1.92 1.94 0.41", "O 1.91 -0.96 3.37", "O 2.86 -0.92 -2.10", "O -3.06 -1.18 0.71", "O -0.63 -2.89 -1.15", "O 0.47 -1.51 -3.03", "O -2.97 1.70 -2.29", "O 2.22 1.66 -2.22", "O -3.56 1.83 0.54", "Hf 1.55 0.13 -3.54"], "next_state_found": {"method": "HSE06", "higher_by_eV": {"HSE06": 0.04}, "net_spin_μB": 0, "structure": "One Ba lies 0.40 Å from a 7-fold site of Hf, with 9 O at 2.38 to 3.36 Å. One Sr lies on a 7-fold site of Hf, with 7 O at 2.28 to 2.57 Å. One O lies between the sites, with 2 Hf at 2.00 to 2.37 Å, 1 Sr at 2.29 Å, 2 O at 2.34 to 2.35 Å and 1 Ba at 2.38 Å. A 3-fold site of O is empty, 1.71 Å from the Ba, 2.10 Å from the Sr and 1.05 Å from the O."}}, {"method": "HSE06", "charge": -5, "stable_for_fermi_levels_eV": null, "net_spin_μB": 1, "structure": "One Ba lies 0.30 Å from a 7-fold site of Hf, with 7 O at 2.35 to 2.65 Å. One Sr lies on a 7-fold site of Hf, with 7 O at 2.28 to 2.47 Å. Those two atoms are 3.46 Å apart. Its largest moments, in μB, are 0.21 on Hf.", "energy_eV": {"HSE06": 21972.125}, "of_which_Kumagai_Oba_correction_eV": 2.616}], "search": {"charges_tried": [-6, -5, -4, -3, -2, -1, 0, 1], "r2SCAN_relaxations_in_the_small_cell": 415, "r2SCAN_relaxations_in_the_main_cell": 52, "HSE06_relaxations": 52}, "host_crystal": {"lattice": "relaxed in r²SCAN", "primitive_cell_Å": ["5.1140 0.0000 -0.0063", "0.0000 5.1815 0.0000", "-0.8642 0.0000 5.2243"], "atoms_Å": ["Hf 0.8923 0.2168 1.5230", "Hf 3.3574 4.9648 3.6950", "Hf 3.7896 2.8075 1.0828", "Hf 0.4602 2.3740 4.1351", "O -0.1845 3.8465 2.7241", "O 4.4343 1.3350 2.4938", "O 4.0022 1.2557 5.1060", "O 0.2476 3.9258 0.1120", "O 1.6318 0.8613 3.4243", "O 2.6180 4.3202 1.7937", "O 2.1859 3.4521 4.4058", "O 2.0639 1.7294 0.8121"], "static_permittivity_in_r2SCAN_xx_yy_zz": [19.8, 18.3, 15.0], "supercells": {"small": {"atoms": 96, "nearest_image_Å": 10.6}, "main": {"atoms": 144, "nearest_image_Å": 12.4, "matrix": [[-1, 2, -1], [1, 2, 1], [2, -1, -1]], "k_point": [0.23, -0.23, -0.208]}, "large": {"atoms": 288, "nearest_image_Å": 15.9}}}, "notes_on_the_results": {"notes_with_values_in_HSE06_unless_they_name_another_method": ["Ba_Hf–Sr_Hf(0) has more of the host's atoms off their sites than at -4, so its further carriers may be held by the rearranged host as much as by the defect.", "Ba_Hf–Sr_Hf(+1) has a state in which atoms of the host have joined or left their sites to take the further holes, which isn't counted. It would lie under the less positive charges for a Fermi level below 0.79 eV.", "Ba_Hf(+1) has more of the host's atoms off their sites than at -2, so its further carriers may be held by the rearranged host as much as by the defect.", "Ba_Hf(+1) wasn't searched in full, and its shape wasn't carried to further charges or to pairs, so a pair's binding against it may be too weak.", "Ba_Hf(0) has more of the host's atoms off their sites than at -2, so its further carriers may be held by the rearranged host as much as by the defect.", "Ba_Hf(+2) has a state in which atoms of the host have joined or left their sites to take the further holes, which isn't counted. It would lie under the less positive charges for a Fermi level below 0.75 eV.", "Sr_Hf(+2) has more bonds between the host's anions than at -2, so its further holes may be held by the rearranged host as much as by the defect.", "Sr_Hf(+1) has more bonds between the host's anions than at -2, so its further holes may be held by the rearranged host as much as by the defect.", "Sr_Hf(0) has more of the host's atoms off their sites than at -2, so its further carriers may be held by the rearranged host as much as by the defect.", "In HSE06 the host traps a hole by itself, 0.10 eV from the band's edge, so a further one that a defect holds no more than 0.05 eV deeper isn't counted."]}, "run_times": ["search of many r²SCAN relaxations, four at a time, in the small cell, 12 runs (96 atoms): 1,014 to 5,098 s each on 16 vCPUs (AMD EPYC, Intel Xeon).", "r²SCAN relaxation, in the main cell, 53 runs: 79 to 556 s each on 8 vCPUs (AMD EPYC, Intel Xeon).", "HSE06 band edges, in the primitive cell (12 atoms): 17 s on 32 vCPUs (AMD EPYC).", "r²SCAN band edges, in the primitive cell, 2 runs (12 atoms): 8 to 42 s each on 32 vCPUs (AMD EPYC).", "HSE06 relaxation, in the main cell, 53 runs: 7 to 35 s each on one H100.", "r²SCAN relaxation, in the large cell: 94 s on 32 vCPUs (AMD EPYC).", "r²SCAN relaxation, in the large cell, 3 runs: 7 to 9 s each on one H100.", "PBE0 relaxation, in the main cell, 4 runs: 6 to 8 s each on one H100.", "PBE0 band edges, in the primitive cell (12 atoms): 15 s on 32 vCPUs (AMD EPYC)."]}